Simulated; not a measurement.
{"formula": "Zr3Ti2TaN6", "space_group": "C2/m", "property": "orbital make-up of the electronic states", "method": {"name": "r²SCAN, with Löwdin's projections of the states", "program": "our DFT code", "known_error": "In our tests on 61 crystals, our DFT code and VASP agreed within 0.05 eV on a centre and 1 point on a share nine times in ten, but another choice of orbitals often changes a share by 10 to 60% of itself, and typically moves a centre by 0.1 eV, or by 0.3 for an early metal's d and 0.7 for a metal's p."}, "notes": ["Our DFT code projects the states on free atoms' orbitals, made orthogonal by Löwdin's method, and our own script averages over energy, so counts and shares are approximate.", "A shell's centre is the mean energy of the middle 80% of its filled states, over all its element's atoms, and its marks are the means around their 10% and 90% points. Its count includes its share of the bonds, so a formally empty shell has one too.", "What a shell has below the lowest energy that is counted, as in the 2s bands of N, O and F, is left out, so its count can be short.", "Energies are from the Fermi level, and states are counted down to −12 eV. A shell may have gaps between its marks, so its centre is a mean and needn't be a level. Weight in a distant band can pull a mark far out, and the centre too.", "Densities of states are of both spins, and are converged to about 5%, except beside narrow peaks and in dips. Those at the Fermi level are averaged over about 0.1 eV, so beside a steep edge they take in its tail.", "The rest of the states lies in shells that aren't named, such as most elements' outer s, or in no orbital, as between the atoms. Most metals' empty p shells aren't projected on, so their neighbours' counts and shares take in part of that weight.", "These states are calculated without spin–orbit coupling, which would split Ta 5d."], "values": {"filled_shells": {"Zr 4d": {"electrons_per_atom": 2.5, "centre_eV": -4.45, "lower_mark_eV": -7.2, "upper_mark_eV": -0.6}, "Ti 3d": {"electrons_per_atom": 2.5, "centre_eV": -3.74, "lower_mark_eV": -6.7, "upper_mark_eV": -0.3}, "Ta 5d": {"electrons_per_atom": 3.2, "centre_eV": -4.7, "lower_mark_eV": -7.3, "upper_mark_eV": -0.6}, "N 2p": {"electrons_per_atom": 4.2, "centre_eV": -5.66, "lower_mark_eV": -7.3, "upper_mark_eV": -3.7}}, "states_at_the_fermi_level_per_eV_per_atom": 0.4, "mean_states_per_eV_per_atom_in_ranges_from_the_fermi_level": {"−1.5 to 0 eV": 0.28, "−0.3 to 0 eV": 0.36, "0 to 0.3 eV": 0.42, "0 to 1.5 eV": 0.54}, "shares_at_the_fermi_level_percent": {"Ti 3d": 41, "Zr 4d": 29, "N 2p": 15, "Ta 5d": 12, "the rest": 3}, "states_at_the_fermi_level_per_eV_per_atom_of_its_element": {"Zr 4d": 0.46, "Ti 3d": 0.98, "Ta 5d": 0.59, "N 2p": 0.12}}, "structure": {"cell": {"a": 5.441, "b": 9.419, "c": 5.436, "beta": 109.48}, "sites": [["Zr", "2a", 0, 0, 0], ["Zr", "4g", 0, 0.3318, 0], ["Ti", "4h", 0, 0.1661, 0.5], ["Ta", "2d", 0, 0.5, 0.5], ["N", "4i", 0.2424, 0, 0.7343], ["N", "8j", 0.2455, 0.3321, 0.7326]], "relaxed_in": "r²SCAN", "starting_structure": "a calculated one from the Alexandria database"}, "ground_state": {"method": "r²SCAN", "program": "our DFT code", "energy_above_hull_meV_per_atom": 82, "magnetic_order": "none"}, "notes_on_the_results": {"notes": ["Within 1.5 eV of the Fermi level the density of states, per eV and atom and averaged over about 0.1 eV, is highest (0.82) at the upper end of that range. Within 1.5 eV of the Fermi level it is lowest (0.18) at the lower end of that range."]}, "run_times": {"this_property": ["Our DFT code, r²SCAN single point with density of states (12 atoms, 448 k-points, 2,925-point k-mesh for the density of states): 44 s on 16 vCPUs (AMD EPYC)."]}}